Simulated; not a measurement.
{"property": "XPS core-level shifts at a defect", "host": "monoclinic ZrO₂", "formula": "ZrO2", "space_group": "P2_1/c", "defect": "Mg on a site of Zr next to a vacancy of O", "symbol": "Mg_Zr–v_O(0)", "charge": 0, "series": ["Core-level shifts of Mg in monoclinic ZrO₂", "Core-level shifts of the host's atoms around a guest on a site of Zr next to a vacancy of O in monoclinic ZrO₂"], "method": "Every value is calculated by DFT, and not measured, in the plane-wave PAW program VASP 6.6.1. The cell has 144 sites, on a lattice from r²SCAN in our DFT code, with one mean-value k-point, a cutoff of 410 eV and the PAW files Mg_GW, O and Zr_sv. The start is the lowest state of this charge in an earlier search of many sites, shapes and spins, in r²SCAN and HSE06. Its relaxation is in the meta-GGA r²SCAN, as a closed shell. That state's bonds, charges and core levels are used to choose at most three atoms, within 5.5 Å of the defect. On that structure, r²SCAN, the screened hybrid HSE06 and the GGA PBEsol give each one's binding energy as the difference of two total energies (ΔSCF), without and with a whole core hole. Its electron leaves the cell, the valence electrons relax, and the atoms and the other core electrons are held. The hole has no spin, and there is no spin–orbit coupling. Such an energy holds a constant of the PAW file, so only its shift is given, from a reference in the same supercell. Our own code aligns each cell with the perfect one by its far atoms' core levels, and takes out the potential of a charged defect's images, as Kumagai and Oba's point charges (Phys. Rev. B 89, 195205) in the crystal's calculated static permittivity. Bader charges are from critic2, with the smooth valence density summed in the whole density's basins, so they can differ from all-electron ones. The warm-ups start from neutral atoms' density, which in a charged cell draws a harmless warning from VASP's mixer (BRMIX).", "definitions": "A positive shift is to a higher binding energy. It's that between two peaks of one sample, with one Fermi level, in the limit of few defects. A defect that moves the Fermi level also moves all the peaks together, which isn't counted. A charged defect's own potential is counted, with no screening by free carriers or by a nearby defect of the other sign. The initial-state part is from the Kohn–Sham core level in the ground state, and the screening part is the rest, which is negative where the electrons screen the hole better than at the reference. The final state is the one that an SCF with a closed shell reached, and there are no satellites, widths or intensities. Few atoms lie beside a dilute defect, so a shift doesn't show that its peak could be seen. A small v is a vacancy.", "lab_check": "This method missed its lab check, whose mark was a mean miss of 25%. On 36 shifts of a host's atom with one or two known bonds changed, r²SCAN's mean miss was 0.63 eV, or 56% of the measured shifts' mean size (59% in HSE06 and 52% in PBEsol). Of the 34 that were measured at 0.3 eV or more, it gave 33 the right sign and 1 almost no shift, but it gave the smaller shift of Si–H in silicon the wrong sign. All are lines of O, C, Si, Ge or As, so no metal's line was checked, and none was measured at a lone defect in a bulk crystal. They are of the same bond at a surface, at an interface or in a film, where its strain, screening and charge differ. Our shift was too large in 13 of the 14 where our defect was charged (mostly O–H), and too small in 15 of the 22 where it was neutral. On 6 shifts between two forms of a guest, mostly in heavily doped or implanted samples, r²SCAN's mean miss was 2.55 eV (89%), with every sign right. Most of that miss is from two shifts in SiO₂ between forms of opposite charge, which it made about 2.5 times too large.", "known_error": "In our tests in r²SCAN, a cell about twice as large moved 35 shifts at 16 charged defects by a mean 0.02 eV (1.5% of their mean size) and at most 0.08, and 12 shifts at 6 neutral ones by a mean 0.04 eV (6%) and at most 0.15, at a deep defect in silicon. A cutoff of 600 eV with harder PAW files for the light elements moved 20 shifts by a mean 0.01 eV (0.7%). Like atoms' core levels in the perfect cells differ by up to 0.04 eV, and mostly by under 0.01, so a shift of under 0.1 eV means little. Searching 61 defects again, with three times the random moves, found a lower state at 7 of their 183 stable charges (4%).", "notes": ["In our test on one pair of gas molecules, the frozen core of this PAW file for Mg made the Mg 2p shift 13% larger than all-electron ΔSCF's in PySCF."], "lines": [{"line": "Mg 2p", "atom": "Mg1", "which": "the defect's own Mg", "neighbours_in_r²SCAN": "6 O at 2.03 to 2.28 Å", "Bader_charge_in_r²SCAN_e": 1.7, "against": "the line of Mg_Zr(-2) in the same crystal", "shift_eV": {"r²SCAN": 0.39, "HSE06": 0.41, "PBEsol": 0.38}, "agreement_between_methods": "The three methods agree on the sign. They span 0.03 eV, or 8% of their mean size.", "parts_in_r²SCAN_eV": {"initial_state": 0.42, "screening": -0.03}, "alignment_and_images_included_in_r²SCAN_eV": 0.29, "reference_sites_in_r²SCAN": [{"neighbours": "7 O at 2.02 to 2.52 Å", "Bader_charge_e": 1.71}]}, {"line": "O 1s", "atom": "O6", "which": "the O whose bonds the defect changes most, or one of several such, which is on or near a site of its own, 2.2 Å from the nearest part of the defect", "neighbours_in_r²SCAN": "3 Zr at 2.10 to 2.23 Å and 1 Mg at 2.23 Å", "Bader_charge_in_r²SCAN_e": -1.38, "against": "the line of O on the same kind of site in the perfect crystal", "shift_eV": {"r²SCAN": -0.51, "HSE06": -0.55, "PBEsol": -0.49}, "shift_from_the_mean_line_of_all_its_sites_eV": {"r²SCAN": -0.28, "HSE06": -0.3, "PBEsol": -0.26}, "agreement_between_methods": "The three methods agree on the sign. They span 0.06 eV, or 12% of their mean size.", "parts_in_r²SCAN_eV": {"initial_state": -0.54, "screening": 0.03}, "alignment_and_images_included_in_r²SCAN_eV": -0.14, "reference_sites_in_r²SCAN": [{"is_this_atom's": true, "share": 0.5, "neighbours": "4 Zr at 2.15 to 2.27 Å", "Bader_charge_e": -1.36, "shift_from_the_mean_eV": 0.22}, {"share": 0.5, "neighbours": "3 Zr at 2.05 to 2.16 Å", "Bader_charge_e": -1.3, "shift_from_the_mean_eV": -0.22}]}, {"line": "Zr 3d", "atom": "Zr8", "which": "the Zr whose bonds the defect changes most, or one of several such, which is on or near a site of its own, 2.3 Å from the nearest part of the defect", "neighbours_in_r²SCAN": "6 O at 2.04 to 2.23 Å", "Bader_charge_in_r²SCAN_e": 2.6, "against": "the line of Zr in the perfect crystal", "shift_eV": {"r²SCAN": 0.21, "HSE06": 0.25, "PBEsol": 0.21}, "agreement_between_methods": "The three methods agree on the sign. They span 0.04 eV, or 18% of their mean size.", "parts_in_r²SCAN_eV": {"initial_state": 0.22, "screening": -0.01}, "alignment_and_images_included_in_r²SCAN_eV": -0.14, "reference_sites_in_r²SCAN": [{"neighbours": "7 O at 2.05 to 2.27 Å", "Bader_charge_e": 2.66}]}], "structure_in_r²SCAN": {"shape": "One Mg lies on a 7-fold site of Zr, with 6 O at 2.03 to 2.28 Å. A 3-fold site of O is empty, 2.32 Å from the Mg. The empty site of O is of kind 2 of 2, which has 3 Zr at 2.05 to 2.16 Å in the perfect crystal.", "largest_force_eV_per_Å": 0.03, "triplet_above_the_closed_shell_at_this_structure_and_k_point_eV": 4.1, "nearest_and_most_shifted_atoms": {"columns": "atom, x, y and z (Å from the defect's middle), Bader charge (e), and initial-state shift (eV; Mg 2p, O 1s and Zr 3d) from its own site in the perfect crystal, or for one of the defect's own atoms from its reference", "rows": ["Mg1 0.650 -0.869 -0.412 +1.70 +0.42", "O2 -1.209 -1.687 -0.521 -1.34 -0.47", "O3 1.680 -2.251 -1.547 -1.38 -0.28", "O4 1.253 -2.175 1.116 -1.37 -0.42", "O5 -0.305 0.201 -1.963 -1.34 -0.28", "O6 2.193 0.457 -1.321 -1.38 -0.54", "O7 1.415 0.445 1.286 -1.39 +0.00", "Zr8 -2.571 2.052 0.083 +2.60 +0.22", "Zr9 0.170 1.597 2.453 +2.61 +0.00", "O10 -1.582 2.540 1.889 -1.33 +0.31", "O11 -1.160 3.336 -0.631 -1.31 +0.17", "O12 -1.072 0.045 2.995 -1.31 +0.08", "O13 1.157 3.088 1.127 -1.36 +0.01", "O14 -3.072 0.523 -1.262 -1.36 +0.15", "O15 -3.447 0.433 1.338 -1.37 +0.09", "Zr16 -1.868 -1.045 -2.422 +2.66 -0.06", "O17 -3.980 3.121 1.098 -1.33 +0.39", "Zr18 -2.779 4.131 2.748 +2.66 +0.31"]}, "references": {"Mg_Zr(-2)": "One Mg lies on a 7-fold site of Zr, with 7 O at 2.02 to 2.52 Å."}, "primitive_cell_Å": ["5.1534 0.0000 -0.0098", "0.0000 5.2249 0.0000", "-0.8617 0.0000 5.2606"], "supercell_matrix": [[-1, -2, -1], [1, -2, 1], [-2, 1, 1]], "nearest_image_Å": 12.5}, "run_times": ["r²SCAN relaxation in VASP, with core levels and a triplet's single point, 2 runs (143 to 144 atoms): 619 to 1,016 s each on 16 vCPUs (AMD EPYC, Intel Xeon).", "r²SCAN relaxation of the perfect cell in VASP, with core levels and Bader charges (144 atoms): 405 s on 16 vCPUs (AMD EPYC).", "r²SCAN single point in VASP, and its Bader charges in critic2, 3 runs (143 to 144 atoms): 195 to 312 s each on 16 vCPUs (AMD EPYC, Intel Xeon).", "r²SCAN single points without a core hole and with each, in VASP, from a semilocal warm-up, 4 runs (143 to 144 atoms): 358 to 783 s each on 16 vCPUs (AMD EPYC, Intel Xeon).", "HSE06 single point without a core hole, in VASP, from a semilocal warm-up, 3 runs (143 to 144 atoms): 838 to 1,351 s each on 16 vCPUs (AMD EPYC).", "HSE06 single point with a core hole, in VASP, from a semilocal warm-up, 7 runs (143 to 144 atoms): 770 to 1,462 s each on 16 vCPUs (AMD EPYC, Intel Xeon).", "PBEsol single points without a core hole and with each, in VASP, from a semilocal warm-up, 4 runs (143 to 144 atoms): 213 to 584 s each on 16 vCPUs (AMD EPYC, Intel Xeon).", "PBEsol single point without a core hole, in VASP, from a semilocal warm-up (144 atoms): 140 s on 16 vCPUs (AMD EPYC)."]}